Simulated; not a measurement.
{"formula": "CoPdO2", "space_group": "R-3m", "property": "relaxed structure and ground state", "method": {"name": "optB86b-vdW", "program": "VASP 6.6.1", "in_general": "The crystal is relaxed with density functional theory in VASP, a plane-wave PAW code, using optB86b-vdW, a nonlocal van der Waals functional, with spin. DFT starts from a learned potential's guess (PET-MAD or PET-OMat) where that lies near the starting structure, and from the starting structure too where the guess goes far. A few collinear magnetic orders are tried wherever a moment survives, and the relaxation keeps the starting symmetry unless such an order lowers it. All this is at 0 K, for perfectly ordered crystals, without zero-point energy, spin–orbit coupling or a Hubbard U. VASP gives the energies, forces and stresses, and our own optimiser moves the atoms and the cell, with the stress corrected for the finite cutoff."}, "structure": {"cell": {"a": 2.834, "c": 17.782}, "sites": [["Co", "3a", 0, 0, 0], ["Pd", "3b", 0, 0, 0.5], ["O", "6c", 0, 0, 0.3874]], "relaxed_in": "optB86b-vdW", "starting_structure": "a calculated one from the Materials Project", "before_relaxation": {"space_group": "R-3m", "cell": {"a": 2.863, "c": 17.873}, "sites": [["Co", "3a", 0, 0, 0], ["Pd", "3b", 0, 0, 0.5], ["O", "6c", 0, 0, 0.3875]]}}, "values": {"volume_Å3_per_atom": 10.3, "density_g_per_cm3": 7.95, "formation_energy_eV_per_atom": -0.997, "band_gap_eV": 0.0, "magnetic_order": "none"}, "notes_on_the_results": {"notes": ["Relaxed CoPdO₂: space group R-3m, 4 atoms in the primitive cell, 10.30 Å³ per atom, 7.95 g/cm³", "Neighbours: Co has 6 O at 1.90 Å [CoO₆ octahedron, angles 83 to 97°]. Pd has 2 O at 2.00 Å (180° apart) and 6 Pd at 2.83 Å. O has 3 Co at 1.90 Å and 1 Pd at 2.00 Å. The shortest Co–Co distance is 2.83 Å and Co–Pd 3.39 Å.", "Formation energy: −0.997 eV per atom, from ferromagnetic hcp Co (space group P6_3/mmc), fcc Pd (space group Fm-3m, ferromagnetic in optB86b-vdW, unlike the real metal) and O₂ molecules.", "Magnetism: no moments. No lower state came from starting with parallel or opposed spins.", "Band gap (optB86b-vdW): none, so it is a metal. The density of states at the Fermi level, averaged over about 0.1 eV, is 0.16 per eV per atom."]}, "run_times": {"this_calculation": ["VASP, optB86b-vdW single point, 15 runs (light settings): from 18 s (4 atoms, 392 k-points) to 2.1 min (8 atoms, 216 k-points, spin-polarised) on 16 vCPUs, summing to 15 min.", "The learned potential PET-OMat, finite-difference Hessian to precondition DFT's relaxation, 2 runs (4 atoms): 11 s each on 4 vCPUs (AMD EPYC).", "VASP, optB86b-vdW relaxation, 2 runs (4 atoms, 3 steps): 2.5 min (578 k-points) and 3.9 min (2,700 k-points) on 16 vCPUs.", "VASP, optB86b-vdW single point with band energies (4 atoms, 1,323 k-points, bands at 267 k-points): 72 s on 16 vCPUs (Intel Xeon).", "Together these used 6.1 vCPU-hours."]}}